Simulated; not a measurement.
{"formula": "SrFe4As12", "space_group": "Im-3", "property": "orbital make-up of the electronic states", "method": {"name": "r²SCAN, with Löwdin's projections of the states", "program": "our DFT code", "known_error": "In our tests on 61 crystals, our DFT code and VASP agreed within 0.05 eV on a centre and 1 point on a share nine times in ten, but another choice of orbitals often changes a share by 10 to 60% of itself, and typically moves a centre by 0.1 eV, or by 0.3 for an early metal's d and 0.7 for a metal's p."}, "notes": ["Our DFT code projects the states on free atoms' orbitals, made orthogonal by Löwdin's method, and our own script averages over energy, so counts and shares are approximate.", "A shell's centre is the mean energy of the middle 80% of its filled states, over all its element's atoms, and its marks are the means around their 10% and 90% points. Its count includes its share of the bonds, so a formally empty shell has one too.", "Energies are from the Fermi level, and states are counted down to −12 eV, or −17 for As 4s and As 4p. A shell may have gaps between its marks, so its centre is a mean and needn't be a level. Weight in a distant band can pull a mark far out, and the centre too.", "Densities of states are of both spins, and are converged to about 5%, except beside narrow peaks and in dips. Those at the Fermi level are averaged over about 0.1 eV, so beside a steep edge they take in its tail.", "The rest of the states lies in shells that aren't named, such as most elements' outer s, or in no orbital, as between the atoms. Most metals' empty p shells aren't projected on, so their neighbours' counts and shares take in part of that weight.", "The empty d shell of Sr is projected on for the shares, and not for the counts.", "The d shell of Sr is wide enough to take in part of the neighbours' states, so its weight at the Fermi level can be too high.", "The remaining notes are on the crystal's structure and ground state.", "r²SCAN puts the magnetic metals Cr, Fe and Co too low in energy beside many of their compounds, so one that has been made can seem unstable, most of all where that element is among its competing phases.", "r²SCAN can give a metal moments that are too large, or that the real one lacks, and can choose the wrong order."], "caution": "The crystal's structure or ground state is in some doubt; see the notes after the results.", "values": {"filled_shells": {"Fe 3d": {"electrons_per_atom": 7.0, "centre_eV": -1.54, "lower_mark_eV": -3.7, "upper_mark_eV": -0.4}, "As 4s": {"electrons_per_atom": 1.7, "centre_eV": -10.91, "lower_mark_eV": -13.5, "upper_mark_eV": -6.2}, "As 4p": {"electrons_per_atom": 3.4, "centre_eV": -3.42, "lower_mark_eV": -7.9, "upper_mark_eV": -1.0}}, "states_at_the_fermi_level_per_eV_per_atom": 0.096, "mean_states_per_eV_per_atom_in_ranges_from_the_fermi_level": {"−1.5 to 0 eV": 0.92, "−0.3 to 0 eV": 0.54, "0 to 0.3 eV": 0.23, "0 to 1.5 eV": 0.23}, "shares_at_the_fermi_level_percent": {"Fe 3d": 58, "As 4p": 32, "As 4s": 3, "Sr 4d": 2, "the rest": 5}, "states_at_the_fermi_level_per_eV_per_atom_of_its_element": {"Sr 4d": 0.04, "Fe 3d": 0.24, "As 4s": 0.004, "As 4p": 0.043}}, "structure": {"cell": {"a": 8.343}, "sites": [["Sr", "2a", 0, 0, 0], ["Fe", "8c", 0.25, 0.25, 0.25], ["As", "24g", 0, 0.1537, 0.3462]], "relaxed_in": "r²SCAN", "starting_structure": "a calculated one from the Alexandria database"}, "ground_state": {"method": "r²SCAN", "program": "our DFT code", "energy_above_hull_meV_per_atom": 7, "magnetic_order": "antiferromagnetic", "kind_of_order_is_decided_in_this_method": false}, "notes_on_the_results": {"notes": ["Within 1.5 eV of the Fermi level the density of states, per eV and atom and averaged over about 0.1 eV, is highest (1.23) at −0.65 eV. Within 1.5 eV of the Fermi level it is lowest (0.019) at +0.85 eV.", "The remaining notes are on the crystal's structure and ground state.", "The magnetic order is undecided, since a last start reached a state below the one that is given, and no other orders were tried there.", "Relaxed from the opposed order's symmetrised structure and larger moments, the crystal reaches a state with parallel spins that lies 3.3 meV per magnetic atom below the state that is given. So it would distort, and the values are the undistorted crystal's.", "In its magnetic order, a distortion strains the crystal by up to 0.3% and shifts atoms by up to 0.04 Å, which is averaged out in the structure that is given."]}, "run_times": {"this_property": ["Our DFT code, r²SCAN single point with density of states, 2 runs (34 atoms, 75 k-points, 600-point k-mesh for the density of states, spin-polarised): 23 to 24 min each on 16 vCPUs (AMD EPYC).", "Of these, the runs added for the analysis of the shells (methods run: r²SCAN) used 6.1 vCPU-hours.", "Of these, the runs added for the analysis of the Fermi level (methods run: r²SCAN) used 6.4 vCPU-hours.", "A calculation may also rest on runs that weren't added for it."]}}